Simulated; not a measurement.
{"formula": "Au6GeBi2", "space_group": "P-3m1", "property": "optical response and colour of a metal", "method": {"name": "r²SCAN", "program": "dft", "known_error": "In our tests on 21 metals, its reflectance near 633 nm missed the measured one by 4 percentage points in the median, but by 19 to 28 in copper, TiN and AuAl₂, and in an earlier test by 38 in VN."}, "notes": ["The spectrum is that of independent particles, without local fields or spin–orbit coupling. The free electrons' damping isn't calculated, but taken as 0.1 eV. The transitions between bands are smeared by 0.1 eV, and their lifetimes, which would smooth peaks and dips, are left out.", "A reflectance is a flat surface's at normal incidence, and the colour is that of its mirror reflection in daylight. They and ε are means over polarisations. The film is free-standing and has that mean ε, and the sunlight is AM1.5G. The sphere is far smaller than the wavelength, and a value for a range is a mean over photon energy.", "r²SCAN puts the filled d bands of Au too high, so any transitions from them begin too low, in a true metal by some tenths of an eV.", "The lowest plasmon is taken as the first energy at which ε₁ rises through zero with an ε₂ under 2, or under 5 if that zero is sharp. The strongest peak of energy loss can lie far higher. Over 8 eV ε₁ often grazes zero, so the plasmon can be many eV wide, and another zero could have counted. Its energy hasn't been tested against measurement."], "structure": {"cell": {"a": 6.136, "c": 5.727}, "sites": [["Au", "6i", 0.1788, 0.8212, 0.3118], ["Ge", "1a", 0, 0, 0], ["Bi", "2d", "1/3", "2/3", 0.8214]], "relaxed_in": "r²SCAN", "starting_structure": "a calculated one from the Alexandria database"}, "values": {"unscreened_plasma_energy_of_free_electrons_eV": 5.42, "least_unscreened_plasma_energy_over_polarisations_eV": 5.29, "polarisation_of_plasmon_and_onset": "none, as they are those of the mean ε", "lowest_plasmon_eV": 11.1, "interband_onset_eV": null, "reflectance_percent": {"450 nm": 66, "550 nm": 64, "633 nm": 66, "650 nm": 65}, "permittivity_at_633_nm": {"ε1": -9.1, "ε2": 28}, "interband_ε2": {"0.5 eV": 64, "0.75 eV": 72, "1 eV": 48, "1.25 eV": 35, "1.5 eV": 33, "2 eV": 27, "3 eV": 13, "5 eV": 6.1}, "plasmonic_quality_−ε1/ε2_at_633_nm": 0.32, "colour_CIELAB": {"L*": 84, "a*": 1, "b*": -1, "C*": 1}, "sunlight_absorbed_by_an_opaque_piece_percent": 32, "daylight_through_a_10_nm_film_percent": 16, "width_of_hyperbolic_range_eV": 0.0, "absorption_of_a_small_sphere_in_water_um2_per_um3": {"400 to 700 nm": 12, "700 to 1350 nm": 3.7}, "mean_interband_ε2_from_800_to_2500_nm": 51}, "ground_state": {"method": "r²SCAN", "program": "dft", "energy_above_hull_meV_per_atom": 102, "magnetic_order": "none"}, "notes_on_the_results": {"notes": ["The free electrons' plasma energy is 5.42 eV (5.3 across c and 5.7 along c). With the transitions between bands, the lowest plasmon lies at 11.10 eV, where the mean ε₁ rises through zero and ε₂, with the free electrons' part, is 1.4.", "The mean ε₂ of the transitions between bands is already over 1 at 0.3 eV, the lowest energy that is looked at, so no onset is given. A clear window, in which it stays under 1 just above the plasmon, is looked for only where the plasmon lies under 5 eV.", "The absorption of a small sphere of it in water has no strong, clear peak between 0.5 and 5 eV, but rises to 86 μm² per μm³ by 5 eV. The sphere's plasmon needs ε₁ near −3.5 and a small ε₂.", "The remaining notes are on the crystal's structure and ground state.", "Spin–orbit coupling takes the ground state's density of states at the Fermi level from 0.34 to 0.41 per eV per atom."]}, "run_times": {"this_property": ["r²SCAN single point with independent-particle optics (9 atoms, 384 k-points, 135 bands, k·p interpolation between the k-points): 70 s on 4 vCPUs (AMD EPYC)."]}}